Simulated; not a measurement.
{"formula": "GaGeO3", "space_group": "P-31m", "property": "point defect", "of": {"defect": "Cl on O's site"}, "method": {"name": "DD-RSH-CAM supercell at one k-point, with the atoms held where r²SCAN left them after a search in PBEsol, and corrected for its size", "program": "VASP 6.6.1, with our DFT code for the band gap and the permittivities, and pydefect 0.10.1 for the correction", "known_error": "Seventeen donors' levels were 0.19 eV from measured ones on average, but the six deeper than 0.1 eV were 0.4 off and the worst 1.7."}, "notes": ["Charges from +1 to −1 were calculated, in a supercell of 80 atoms whose images lie 9.9 Å apart. There, at one mean-value k-point, away from Γ, VASP relaxed twelve defect structures with PBEsol, and then, with r²SCAN, the best at each charge that the defect held. A relaxation stops, often at its first step in the second functional, once it is predicted to gain under 4 meV more in the first or 8 meV in the second, and that gain is counted. One that runs out of steps may have up to 50 meV left. The size correction (after Kumagai and Oba) uses a static permittivity of 8.2 to 11.0 by axis.", "VASP then ran DD-RSH-CAM on four of the defect's structures and on the perfect cell, with the atoms held. Those are the states that were stable in r²SCAN or might become so, and the hybrid hasn't tested any other charge. The valence-band top is the perfect cell's highest level, moved by r²SCAN's step from its k-point to the true top, and the gap of 5.5 eV is DD-RSH-CAM's by our DFT code. DD-RSH-CAM's share of exact exchange falls from 100% at short range to 27% at long range, which is the inverse of the crystal's electronic permittivity, and is half way between at 0.3 Å.", "Only the nearest neighbours are listed, so longer bonds may be left out.", "In our tests on nine oxides of Zn, Cd or main-group metals, DD-RSH-CAM's gap was always wider than the measured one, by 0.7 eV on average. So this gap may be too wide, and levels may lie nearer one edge or both than is given.", "The remaining notes are on the crystal's structure and ground state.", "The gap in r²SCAN is typically 20 to 30% too narrow, by our tests."], "caution": "Some of these results are doubtful; see the notes after them.", "values": {"host_band_gap_eV": 5.46, "stable_charges": [1, -1], "further_charges_may_be_stable": true, "transition_levels": [{"charges": "+1/-1", "above_valence_band_eV": 4.64, "below_conduction_band_eV": 0.82}]}, "structure": {"cell": {"a": 4.956, "c": 5.845}, "sites": [["Ga", "2c", "1/3", "2/3", 0], ["Ge", "2e", 0, 0, 0.2933], ["O", "6k", 0.3378, 0, 0.1868]], "relaxed_in": "r²SCAN", "starting_structure": "a calculated one from the Alexandria database"}, "ground_state": {"method": "r²SCAN", "program": "our DFT code", "energy_above_hull_meV_per_atom": 44, "magnetic_order": "none"}, "notes_on_the_results": {"notes": ["As the Fermi level rises through the gap, the defect's charge goes from +1 to −1. (+1/−1) lies 4.64 eV above the valence-band top and 0.82 eV below the conduction-band bottom. It takes more than one electron at once, but there the charge 0 lies 0.08 eV higher, so near that a negative U isn't shown.", "Counting from the valence-band top, the study from r²SCAN's energies, in HSE06's gap of 3.9 eV, has (+1/0) at 3.01 eV; (0/−1) unsettled at 3.61 eV. That puts (+1/0) 0.92 eV below HSE06's conduction-band bottom. That study's energy at a charge of 0 isn't plain r²SCAN's, whose self-interaction tends to spread a carrier. The trapped electron's energy is taken from its orbital, as calculated in the same structure without that carrier. Not all of that study's levels are settled.", "At a charge of +1, it has 1 Ge at 2.27 Å and 2 Ga at 2.54 Å, where O had 1 Ge at 1.79 Å and 2 Ga at 1.97 Å, and lies 0.7 Å off the site. At a charge of −1, it has 2 Ga at 2.33 Å, where O had 1 Ge at 1.79 Å and 2 Ga at 1.97 Å (of which 1 Ge is now 3.37 Å away), and lies 0.5 Å off the site, and one Ge atom has moved 1.7 Å away from the defect's site.", "With self-interaction taken out, the study in r²SCAN traps an electron 0.92 eV from the conduction-band bottom, at a charge of 0. Methods can differ by half an eV or more on such a carrier, even on one structure."]}, "run_times": {"this_property": ["Our DFT code, r²SCAN DFPT permittivity and Born charges with their ground state (10 atoms, 81 k-points, further k-points of its own for the field's response): 28 s on 4 vCPUs (Intel Xeon 6975P-C).", "Our DFT code, RPA@r²SCAN dielectric matrix at one q-point with its ground state (10 atoms, 3 k-points, 1,116 empty bands, 150 eV screening cutoff): 7 s on 16 vCPUs (AMD EPYC).", "Our DFT code, DD-RSH-CAM single point (10 atoms, 81 k-points): 18 s on 16 vCPUs (AMD EPYC).", "Our DFT code, DD-RSH-CAM's screened stand-in single point with band energies (10 atoms, 81 k-points, bands at 2 k-points): 37 s on 16 vCPUs (AMD EPYC).", "Our DFT code, r²SCAN single point (10 atoms, 81 k-points): 6 s on 4 vCPUs (Intel Xeon Platinum 8259CL).", "Our DFT code, HSE06 single point with band energies (10 atoms, 81 k-points, bands at 2 k-points): 30 s on 16 vCPUs (AMD EPYC).", "Our DFT code, r²SCAN single point with band energies (10 atoms, 180 k-points, bands at 4 k-points): 7 s on 4 vCPUs (AMD EPYC).", "Our DFT code, r²SCAN DFPT Γ-point phonons, permittivity and Born charges with their ground state (10 atoms, 81 k-points, further k-points of its own for the field's response): 43 s on 4 vCPUs (AMD EPYC 9R45).", "pydefect, finite-size charge corrections, 19 runs: 2 to 3 s each on 4 vCPUs, summing to 47 s.", "Its runs, timed or not, include those on the perfect crystal, and the semilocal search for the defect's structures."]}}